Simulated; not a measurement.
{"formula": "RaCaSn", "space_group": "Pnma", "property": "relaxed structure and formation energy", "method": {"name": "r²SCAN", "program": "dft", "known_error": "On alloys and other crystals with few anions or none in our tests, it missed measured formation enthalpies by 0.05 eV per atom and volumes by 1.5% on average."}, "notes": ["A learned potential took the relaxation's first steps, and DFT finished it. No distortion of lower symmetry was looked for, except any that an order of spins or orbitals brings, so the crystal may be unstable against one.", "The values with spin–orbit coupling rest on a further run, with no atom moved. All the others leave it out.", "The hull is built from a list of measured and predicted phases of these elements, in the same method. Most of those were relaxed by a learned potential and then loosely by DFT, which in a few left the potential's cell as it was.", "The formation energy is relative to bcc Ra, fcc Ca and grey Sn.", "Our list of phases has no other structure of this formula, so none was compared.", "Nearly all the compounds of Ra from which the hull is built are copies of like elements' compounds, so a missing competing phase is likelier than usual.", "Radium has no stable isotope, so this crystal is radioactive."], "caution": "Some of these results are doubtful; see the notes after them.", "values": {"formation_energy_eV_per_atom": -0.744, "energy_above_hull_meV_per_atom": 0, "cohesive_energy_eV_per_atom": 3.01, "band_gap_eV": 0.54, "gap_is_direct": false, "least_direct_gap_eV": 0.56, "density_g_per_cm3": 5.32, "volume_Å3_per_atom": 40.03, "magnetic_order": "none", "formation_energy_with_spin_orbit_eV_per_atom": -0.749, "band_gap_with_spin_orbit_eV": 0.5, "least_direct_gap_with_spin_orbit_eV": 0.52, "dimensions_of_bonding": 3, "is_polar": false, "nearest_neighbours_Å": {"Ca–Sn": 3.29, "Ra–Sn": 3.68}, "neighbours": {"Ra": "5 Sn (1 at 3.68, 2 at 3.84 and 2 at 3.93 Å), 6 Ca at 3.92 to 4.24 Å and 2 Ra at 4.44 Å", "Ca": "4 Sn (3 at 3.29 and 1 at 3.38 Å), 6 Ra at 3.92 to 4.24 Å and 2 Ca at 3.99 Å", "Sn": "4 Ca (3 at 3.29 and 1 at 3.38 Å) and 5 Ra (1 at 3.68, 2 at 3.84 and 2 at 3.93 Å)"}, "lowest_mixture_of_other_formulas": [{"formula": "Ca2Sn", "space_group": "Pnma", "share_of_atoms": 0.5, "formation_energy_eV_per_atom": -0.766, "structure_is_from": "the Materials Project"}, {"formula": "Ra2Sn", "space_group": "Pnma", "share_of_atoms": 0.5, "formation_energy_eV_per_atom": -0.626, "structure_is_by_analogy": true}], "energy_above_that_mixture_meV_per_atom": -47}, "structure": {"cell": {"a": 9.12, "b": 5.396, "c": 9.761}, "sites": [["Ra", "4c", 0.0212, 0.25, 0.1795], ["Ca", "4c", 0.1417, 0.25, 0.5718], ["Sn", "4c", 0.2827, 0.25, 0.8917]], "relaxed_in": "r²SCAN", "before_relaxation": {"source": "a guess, made by putting other elements into another crystal's structure, with its cell estimated from like compounds, by learned potentials and a fit to DFT's volumes", "space_group": "Pnma", "cell": {"a": 9.094, "b": 5.287, "c": 9.887}, "sites": [["Ra", "4c", 0.0199, 0.25, 0.1777], ["Ca", "4c", 0.1418, 0.25, 0.5691], ["Sn", "4c", 0.2799, 0.25, 0.8875]]}}, "notes_on_the_results": {"notes": ["With a gap as narrow as this crystal's, r²SCAN can put the wrong valley lowest, as it does in Ge.", "The relaxed crystal is itself among the listed phases, one built by analogy with a form of BaCaSn.", "No moments survive from a start with parallel spins.", "The band gap is indirect, from a point near k = (0, 0.07, 0.26) to Γ. At their nearest, the two edges' k-points lie 0.19 Å⁻¹ apart. The least direct gap lies at Γ. Here k is in the reciprocal axes of the conventional cell.", "At its size, the gap in r²SCAN is typically 20 to 40% too narrow, by our tests, and can be under half the real one."]}, "run_times": {"relaxation_and_ground_state": ["The learned potential PET-MAD, first guess at the structure, which DFT may not use (12 atoms): 18 s on 4 vCPUs (AMD EPYC).", "r²SCAN single point, 2 runs (12 atoms, 24 k-points): 38 s and 2.1 min (spin-polarised) on 4 vCPUs (Intel Xeon).", "r²SCAN relaxation, 2 runs (12 atoms): 31 s (90 k-points, 2 steps) and 82 s (54 k-points, 8 steps) on 16 vCPUs (Intel Xeon).", "r²SCAN single point with band energies (12 atoms, 54 k-points, bands at 68 k-points): 35 s on 16 vCPUs (Intel Xeon).", "r²SCAN single point with band energies, 2 runs (12 atoms, 54 k-points): 47 s (bands at 14 k-points) and 82 s (bands at 17 k-points) on 4 vCPUs (Intel Xeon).", "r²SCAN+SOC single point with band energies (12 atoms, 24 k-points, bands at 15 k-points): 2.2 min on 16 vCPUs (Intel Xeon).", "Together these used 96 vCPU-minutes."]}}